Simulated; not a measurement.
{"formula": "Ti6FeSb2", "space_group": "P-62m", "property": "Bader charges", "method": {"name": "r²SCAN, with Bader's analysis of the density", "program": "our DFT code", "known_error": "In our tests on over 100 crystals, our DFT code's and VASP's mean charges of an element differed by 0.01 e in the median, and by about 0.3 e at most, in perchlorates, where our DFT code's match a calculation with all the electrons."}, "notes": ["A Bader charge is not an oxidation state: in a salt it's usually smaller, and in an alloy it also counts how the atoms share the space.", "Our own script averages the atoms' charges, and gives any maximum of the density on a bond between two like atoms of a non-metal or metalloid to those atoms.", "Electrons between the atoms, as in an electride, count as an atom's unless the density has a maximum there.", "The values leave out spin–orbit coupling.", "The remaining notes are on the crystal's structure and ground state.", "r²SCAN puts the magnetic metals Cr, Fe and Co too low in energy beside many of their compounds, so one that has been made can seem unstable, most of all where that element is among its competing phases.", "r²SCAN can give a metal moments that are too large, or that the real one lacks, and can choose the wrong order."], "values": {"mean_charges_e": {"Ti": 1.0, "Fe": -2.38, "Sb": -1.81}, "mean_basin_volumes_Å3": {"Ti": 12.7, "Fe": 22.4, "Sb": 29.1}}, "structure": {"cell": {"a": 7.314, "c": 3.382}, "sites": [["Ti", "3f", 0.3888, 0, 0], ["Ti", "3g", 0.7598, 0, 0.5], ["Fe", "1a", 0, 0, 0], ["Sb", "2d", "1/3", "2/3", 0.5]], "relaxed_in": "r²SCAN", "starting_structure": "a calculated one from the Alexandria database"}, "ground_state": {"method": "r²SCAN", "program": "our DFT code", "energy_above_hull_meV_per_atom": 42, "magnetic_order": "ferromagnetic"}, "run_times": {"this_property": ["Our DFT code, r²SCAN single point with Bader charges (9 atoms, 720 k-points, spin-polarised): 2.9 min on 4 vCPUs (AMD EPYC)."]}}